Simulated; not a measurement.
{"film": "amorphous In–Ga–Zn oxide (In:Ga:Zn = 1:3:6)", "defect": "two H in an oxygen vacancy", "method": "Plane-wave PAW DFT in VASP 6.6.1, with the potentials In_d, Ga_d_GW, Zn, O and H, at 450 eV, in a periodic amorphous cell of about 72 metal atoms, made self-consistent at the one k-point (¼, ¼, ¼). Each run begins with a rough one in PBEsol, which in a charged cell gives a BRMIX warning, as it starts from neutral atoms. Every run is a single point at a structure that r²SCAN relaxed in our DFT code, in a cell that a learned potential had quenched. A defect's structure is a minimum from a search about one site. It needn't be the lowest there, nor its charge the stable one. The cell has one defect for about 100 O, and a uniform background cancels any charge. Its O are matched to the perfect film's by the least movement, which also names any vacant site, and a distance from the defect is from the nearest of that site and its H. r²SCAN and LAK are meta-GGAs, and HSE06 is a screened hybrid. A quadrupole coupling, as NMR sees it, is C_Q = eQV_zz/h, where V_zz is the largest principal value in size of the electric field gradient at the nucleus, with the atoms at rest and no spin. η is that tensor's asymmetry, from 0 to 1, and near 1 the sign of C_Q means little. Q is 2.85783 for ²H, −25.58 for ¹⁷O, 772 for ¹¹⁵In, 107 for ⁷¹Ga and 122 for ⁶⁷Zn, in mb (Pyykkö, Mol. Phys. 116, 1328, 2018), the last good to 8%. The cores are frozen, so their polarisation is left out. The atoms described are any H, any hydroxyl's O, the nearest metal to any H on metal and, where electrons are trapped, the nearby metal or pair of metals whose spheres gain most s electrons in r²SCAN. Beside an H, those must also match the metals that hold the electrons in our DFT code. If that leaves no O or no metal, the most changed one is added, which is that within 4 Å whose 1s level the defect moves most, up or down. In, Ga and Zn count as bonded to O within 2.65, 2.35 and 2.5 Å, and to H within 2.45, 2.2 and 2.25, and H to O within 1.3.", "film's_making": "The film is modelled by 8 cubic, periodic and stoichiometric cells of 154 atoms, with no surface and no hydrogen of their own. A learned potential cooled each from a melt, at 10 K/ps from 1,900 to 700 K, at no pressure. r²SCAN relaxed the cells to zero pressure, though a cube keeps a shear stress of about 1 GPa, and aged them: it put a vacancy (neutral, and +2) or a proton at each O, or a hydride beside each metal atom, relaxed, undid that and relaxed again, and kept any form that was over 0.04 eV lower with no O–O or metal–metal bond. A wider search can still find lower ones. A sputtered or ALD film isn't made so, and its structure may differ.", "known_errors": "Against PySCF's r²SCAN with all electrons in 11 small molecules, the gradients at In, Ga and Zn were on average 10 to 12% too small with the usual potentials, and 2 to 4% with semicore ones, which free the next s and p shells. With either they were about 4% too small at O, and 3% too large at H. In four cells of amorphous InGaZnO₄, semicore potentials raised In's by 10%, Ga's by 9% and Zn's by 4%. No value here is corrected for that. In five defects' cells with the usual potentials, a cutoff of 600 eV or four k-points moved an element's in r²SCAN by under 1% on average. No larger cell was tried, and no second code has repeated a film.", "lab_check": "Against seven measured couplings of Zn, Ga and O in crystalline oxides and hydroxides, r²SCAN's median miss was 20%, which misses our bar of 15%, LAK's 20% and HSE06's 18%. r²SCAN's were 20 to 26% too small at three Ga, 43% at the one Zn, and up to 17% too large at three O. With semicore potentials, which we tried afterwards, its median miss was 18%. We found none at In or H, or in a film.", "series": "Quadrupole couplings: pairs of H in oxygen vacancies in amorphous In–Ga–Zn oxide (In:Ga:Zn = 1:3:6)", "cell": {"name": "cell 3, site 120", "atoms_with_no_defect": "In7 Ga21 Zn42 O84", "side_Å": 12.53, "film's_density_g/cm³": 5.44}, "charge": "+2", "hydrogen_is": "one H on metal and a hydroxyl", "metals_about_the_vacant_site_in_the_perfect_film": "GaZn3", "atoms_within_4_Å_of_the_defect_or_described_below,_by_their_numbers_in_this_cell,_xyz_in_Å": "the vacant site: -0.31 0.16 0.08; H 153: 0.00 0.00 0.00; H 154: 2.33 -2.44 -2.34; O 94: 1.48 -1.97 -2.31; Ga 8: 1.24 1.00 -0.04; Zn 52: -1.52 1.90 0.07; O 75: 4.19 -3.64 -2.74; Zn 60: -1.53 -0.57 -1.72; Zn 69: 0.27 -2.93 -1.07; Zn 49: 4.24 -2.09 -3.96; O 111: -2.69 0.63 -0.81; O 118: 0.34 2.68 -0.03; In 5: 1.47 -0.14 -3.39; Zn 32: -0.32 -1.82 2.03; O 115: 2.01 1.02 -1.73; O 99: 0.79 -2.64 0.71; O 92: 2.63 -1.18 -4.93; O 124: 2.44 0.67 1.42; O 74: 2.91 -4.46 -0.29; Zn 59: 1.04 -4.76 -3.60; Ga 26: 4.54 -3.89 -0.97; O 88: 0.30 -0.26 3.00; O 143: 4.69 -0.55 -2.89; O 129: -2.21 -1.67 1.66; Zn 35: 2.71 -2.61 0.73; O 123: 4.52 -2.25 -0.06; O 145: -1.76 -2.35 -1.21; O 70: -0.60 0.24 -3.11; O 91: -1.25 2.36 2.23; O 78: -0.17 -4.48 -2.15; O 131: 0.33 -3.43 -4.98; Ga 24: -0.75 1.17 3.48; Ga 10: 1.38 -2.24 -5.84; Zn 37: 5.26 -0.67 -1.02; Ga 14: 2.15 -0.30 3.03; O 108: 2.47 -5.55 -4.57; Ga 12: -2.61 -2.92 0.38; O 141: 4.64 -3.36 -5.38; O 84: -3.72 0.81 1.98", "about_this_form": ["This form is a minimum in r²SCAN, but not in HSE06. Relaxing it in HSE06 in our DFT code led to another structure, with a move of 0.7 Å. All values here, HSE06's included, are at r²SCAN's structure."], "nuclei": [{"nucleus": "²H of atom 153", "is": "an H on metal", "neighbours_(and_how_many_O_each_metal_has)": "Ga at 1.59 Å (3 O); nearest O at 2.70 and 2.84 Å", "C_Q_MHz": {"r²SCAN": 0.067, "LAK": 0.07, "HSE06": 0.067}, "η": {"r²SCAN": 0.03, "LAK": 0.03, "HSE06": 0.03}}, {"nucleus": "²H of atom 154", "is": "a hydroxyl's H", "neighbours_(and_how_many_O_each_metal_has)": "nearest O at 0.970 and 2.25 Å; its O has Zn at 1.98 Å (4 O), In at 2.13 Å (5 O)", "C_Q_MHz": {"r²SCAN": 0.286, "LAK": 0.286, "HSE06": 0.286}, "η": {"r²SCAN": 0.09, "LAK": 0.09, "HSE06": 0.09}}, {"nucleus": "¹⁷O of atom 94", "is": "a hydroxyl's O", "neighbours_(and_how_many_O_each_metal_has)": "Zn at 1.98 Å (4 O), In at 2.13 Å (5 O); H at 0.970 Å", "from_the_defect_Å": 0.97, "in_the_perfect_film": "Zn at 1.97 Å (4 O), Zn at 2.08 Å (4 O), In at 2.11 Å (5 O)", "moved_from_there_Å": 0.52, "in_the_perfect_film_in_r²SCAN": {"C_Q_MHz": 4.57, "η": 0.63}, "C_Q_MHz": {"r²SCAN": 7.38, "LAK": -7.19, "HSE06": 7.56}, "η": {"r²SCAN": 0.89, "LAK": 0.97, "HSE06": 0.87}}, {"nucleus": "⁷¹Ga of atom 8", "is": "the nearest metal to an H on metal", "neighbours": "O at 1.86, 1.90 and 1.91 Å; H at 1.59 Å; nearest metal Zn at 2.90 Å", "from_the_defect_Å": 1.59, "in_the_perfect_film": "O at 1.84, 1.85, 1.87 and 1.91 Å; nearest metal Zn at 2.86 Å", "moved_from_there_Å": 0.11, "in_the_perfect_film_in_r²SCAN": {"C_Q_MHz": -4.9, "η": 0.25}, "C_Q_MHz": {"r²SCAN": -11.1, "LAK": -11.0, "HSE06": -11.4}, "η": {"r²SCAN": 0.38, "LAK": 0.39, "HSE06": 0.4}}], "other_atoms_within_4_Å": {"columns": "the atom (and its neighbours), its distance from the defect in Å, C_Q in MHz in the perfect film in r²SCAN, the same here in r²SCAN, LAK and HSE06, and η here in r²SCAN", "rows": ["Zn 52 (4 O, was 5 O) 2.11 34.3 26.8 27.4 27.4 0.75", "O 75 (InGaZn) 2.25 4.39 3.94 3.51 4.19 0.24", "Zn 60 (3 O, was 4 O) 2.29 22.0 53.5 54.3 54.0 0.26", "Zn 69 (4 O) 2.47 33.1 -28.4 -28.7 -29.5 0.89", "Zn 49 (4 O) 2.52 27.7 30.1 30.7 30.7 0.68", "O 111 (GaZn3) 2.58 3.14 3.85 3.68 3.95 0.42", "O 118 (InGaZn2) 2.61 -3.48 -2.74 -2.55 -2.93 0.94", "In 5 (5 O) 2.67 -164 184 180 191 0.09", "Zn 32 (4 O) 2.75 -13.1 19.1 19.6 19.8 0.50", "O 115 (InGaZn) 2.84 5.68 5.43 5.03 5.67 0.65", "O 99 (Zn3) 2.84 2.93 4.01 3.77 4.09 0.44", "O 92 (InGaZn2) 2.89 2.81 2.89 2.77 3.03 0.47", "O 124 (Ga3) 2.90 5.56 5.45 5.01 5.73 0.84", "O 74 (Ga2Zn) 2.94 -4.82 -4.92 -4.58 -5.15 0.79", "Zn 59 (4 O) 2.94 -18.1 -33.2 -33.4 -35.2 0.73", "Ga 26 (4 O) 2.98 11.6 11.4 11.4 11.9 0.45", "O 88 (Ga2Zn) 3.01 5.33 5.59 5.21 5.75 0.44", "O 143 (GaZn2) 3.07 4.20 4.16 3.77 4.33 0.04", "O 129 (Ga2Zn) 3.08 5.61 5.36 5.03 5.53 0.76", "Zn 35 (4 O) 3.10 33.2 32.9 33.6 33.3 0.72", "O 123 (GaZn3) 3.16 3.50 3.65 3.49 3.78 0.10", "O 145 (GaZn3) 3.17 3.28 -2.71 -2.56 -2.83 0.75", "O 70 (In2Zn) 3.18 5.98 5.98 5.45 6.28 0.27", "O 91 (InGaZn2) 3.22 -3.33 -2.99 -2.73 -3.19 0.24", "O 78 (Zn4) 3.24 -2.80 -2.35 -2.28 -2.40 0.39", "O 131 (Ga2Zn) 3.46 5.51 5.53 5.19 5.71 0.76", "Ga 24 (4 O) 3.58 -15.7 -14.9 -14.9 -15.5 0.52", "Ga 10 (4 O) 3.63 19.4 16.9 16.7 17.3 0.20", "Zn 37 (4 O) 3.67 19.3 17.0 17.4 17.4 0.81", "Ga 14 (4 O) 3.73 12.1 10.9 11.0 11.2 0.31", "O 108 (InZn3, was Zn4) 3.83 2.51 2.13 -2.13 2.18 1.00", "Ga 12 (4 O) 3.85 15.9 16.7 16.7 17.5 0.28", "O 141 (InZn3) 3.92 1.79 2.64 2.49 2.77 0.64", "O 84 (Ga2Zn) 3.95 4.77 5.00 4.64 5.21 0.39"]}, "run_times": ["r²SCAN ground state, with core levels and field gradients, in VASP, 2 runs (154 to 155 atoms): 355 to 409 s each on 16 vCPUs (AMD EPYC).", "LAK ground state, with core levels and field gradients, in VASP (155 atoms): 564 s on 16 vCPUs (Intel Xeon).", "HSE06 ground state, with core levels and field gradients, in VASP (155 atoms): 2,050 s on 16 vCPUs (AMD EPYC)."]}